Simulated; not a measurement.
{"material": "amorphous Ti₀.₉Ga₀.₁O₁.₉₅ on GaN", "family": "amorphous insulators on GaN and silicon carbide", "design": {"channel": "GaN", "host": "Ti", "guest": "Ga", "share": 0.1, "nitrogen": 0}, "what": "one cell of amorphous Ti₀.₉Ga₀.₁O₁.₉₅", "formula": "Ga4Ti32O70", "method": "Quenched from the melt with the learned potential PET-MAD, which also gave the vibrations, and relaxed with its cell in r²SCAN (our DFT code). The gap with vibrations is from one snapshot, so its difference from the gap at rest is noisy. A gap is at Γ. It passes over one filled level for every 20 anions, and up to as many empty ones that are spread over fewer than ten atoms. Our DFT code is version 0.2.0, and VASP is version 6.6.1, in our patched build r10. PET-MAD gives forces in two ways, as the gradient of its energy and by a quicker direct prediction, which needn't agree with it. This cell was quenched with the gradient, and the glasses in the method's own check against measurements with the direct forces. The optical permittivity is from r²SCAN in VASP.", "check_against_measurements": {"summary": "Barriers for holes were compared with 18 photoemission values from three groups, mostly of simple oxides on GaN. A change of insulator within one group's values was 0.63 eV off, against 1.03 eV for predicting no change, but among the metal oxides alone it was hardly better than predicting no change. Barriers for electrons failed the same check (1.6 eV off, no better than no change), and oxynitrides, the interface's own dipole and the other properties are unchecked.", "properties": {"barrier for holes": {"bar": "missed, with an error in a change of 0.63 eV, where 0.5 was allowed and predicting no change gives 1.03", "least_change_taken_as_resolved": "0.65 eV"}}, "failed": {"barrier for electrons": "an error in a change of 1.63 eV, against a bar of 0.50 and 1.60 for predicting no change"}}, "known_limit": "Against 12 measured cases on GaN and SiC, ten of this method's conduction edges were within about 0.8 eV, as often high as low. MgO's was about 3 eV too low, and that of an oxide of Al and Ti 1.5 eV too high. So a change in the barrier for electrons between insulators was no better than predicting none.", "caveats": ["By our own rule, a cell is partly crystallised if its cations' strongest Bragg peak is over half a perfect crystal's. Glassy ones have 0.15 to 0.4 of it, and some lie between.", "The hybrid's gaps of these glasses can miss those of real films by about 2 eV either way. Silica's is 9.9 eV against a measured 8.9 (Afanas'ev and Stesmans, 2000), and MgO's barriers on GaN are 2.3 eV for holes and 0.1 for electrons, against a measured 1.2 and 2.8 (Supardan and colleagues, 2019)."], "quench_ps": 14.7, "partly_crystallised": false, "density_g_cm3": 3.366, "optical_permittivity_zz": 4.406, "gap_ev": {"r2scan": 3.306, "hse06": 4.502, "dielectric_dependent_pbe0": 5.045, "dielectric_dependent_pbe0_with_vibrations": 4.761}, "cations": {"Ga": {"anions_around": 4.5, "median_bond_angstrom": 1.853}, "Ti": {"anions_around": 5.25, "median_bond_angstrom": 1.894}}, "largest_force_left_ev_angstrom": 0.02, "structure_from_learned_potential": {"lattice_angstrom": [[11.385, 0.0, 0.0], [0.0, 11.385, 0.0], [0.0, 0.0, 11.385]], "sites_fractional": [["Ti", 0.6386, 0.9996, 0.471], ["Ti", 0.7275, 0.4365, 0.6218], ["Ga", 0.0567, 0.4166, 0.0033], ["O", 0.099, 0.3311, 0.1291], ["O", 0.0126, 0.5931, 0.3754], ["Ti", 0.2464, 0.7212, 0.0737], ["O", 0.5892, 0.4231, 0.0225], ["Ti", 0.3756, 0.1198, 0.55], ["O", 0.6102, 0.0941, 0.336], ["O", 0.4022, 0.3087, 0.158], ["O", 0.6004, 0.1793, 0.1399], ["O", 0.8964, 0.1861, 0.6791], ["O", 0.7673, 0.0603, 0.542], ["Ti", 0.6893, 0.4122, 0.8961], ["O", 0.3299, 0.3793, 0.758], ["O", 0.6222, 0.5292, 0.5386], ["O", 0.4891, 0.7031, 0.6407], ["O", 0.8599, 0.7492, 0.33], ["O", 0.4069, 0.4767, 0.4834], ["Ti", 0.5631, 0.5068, 0.3791], ["O", 0.7146, 0.5424, 0.3319], ["Ti", 0.4719, 0.3032, 0.7545], ["O", 0.9099, 0.0605, 0.903], ["O", 0.2691, 0.1182, 0.1638], ["O", 0.467, 0.2409, 0.6127], ["Ti", 0.577, 0.104, 0.9782], ["Ti", 0.2714, 0.5435, 0.8513], ["Ti", 0.4569, 0.4523, 0.0988], ["O", 0.9254, 0.7105, 0.8333], ["Ga", 0.2335, 0.2718, 0.1984], ["Ti", 0.7711, 0.81, 0.1895], ["O", 0.6439, 0.9963, 0.8718], ["O", 0.8535, 0.4975, 0.5419], ["O", 0.8212, 0.4054, 0.7609], ["O", 0.9889, 0.0924, 0.5008], ["O", 0.261, 0.4202, 0.2894], ["Ti", 0.4756, 0.7326, 0.2561], ["O", 0.2299, 0.6814, 0.9199], ["O", 0.3055, 0.0798, 0.6898], ["Ti", 0.8543, 0.2133, 0.4958], ["Ti", 0.1749, 0.0722, 0.7783], ["O", 0.5746, 0.349, 0.3292], ["O", 0.105, 0.8357, 0.3833], ["O", 0.2993, 0.8043, 0.5579], ["Ti", 0.355, 0.6497, 0.5634], ["Ti", 0.8662, 0.649, 0.9741], ["O", 0.4944, 0.0198, 0.5373], ["Ti", 0.9637, 0.2871, 0.2727], ["O", 0.0598, 0.9861, 0.706], ["O", 0.7508, 0.5569, 0.9228], ["Ti", 0.0093, 0.507, 0.5351], ["O", 0.2167, 0.044, 0.926], ["O", 0.6185, 0.7895, 0.2086], ["O", 0.3981, 0.7165, 0.116], ["O", 0.8883, 0.1954, 0.1471], ["Ti", 0.74, 0.1078, 0.2148], ["Ti", 0.6156, 0.7023, 0.5523], ["O", 0.8222, 0.196, 0.3377], ["O", 0.3662, 0.4988, 0.9795], ["O", 0.5964, 0.4126, 0.7596], ["O", 0.1487, 0.4517, 0.8759], ["O", 0.116, 0.2217, 0.3156], ["O", 0.5158, 0.6703, 0.4121], ["Ti", 0.9505, 0.3074, 0.7623], ["O", 0.1683, 0.4693, 0.4815], ["Ti", 0.8824, 0.7542, 0.6897], ["Ti", 0.7894, 0.9492, 0.9083], ["O", 0.4883, 0.5495, 0.232], ["O", 0.1677, 0.6235, 0.1766], ["O", 0.457, 0.0153, 0.0289], ["O", 0.8178, 0.6487, 0.1436], ["O", 0.8088, 0.826, 0.0206], ["Ti", 0.2965, 0.0097, 0.059], ["O", 0.7463, 0.6874, 0.6555], ["Ti", 0.9198, 0.0095, 0.6354], ["Ga", 0.1328, 0.141, 0.4531], ["O", 0.957, 0.3046, 0.9281], ["Ti", 0.9813, 0.7625, 0.44], ["O", 0.3792, 0.2235, 0.3876], ["Ti", 0.1776, 0.5644, 0.3241], ["O", 0.274, 0.6627, 0.3947], ["O", 0.7441, 0.0594, 0.0463], ["O", 0.114, 0.2207, 0.774], ["Ti", 0.3002, 0.3714, 0.4407], ["O", 0.0459, 0.4089, 0.6673], ["O", 0.9796, 0.5543, 0.0144], ["Ti", 0.8558, 0.5761, 0.2802], ["O", 0.9185, 0.8638, 0.5514], ["O", 0.498, 0.2052, 0.8764], ["O", 0.3881, 0.8544, 0.3161], ["O", 0.7295, 0.2579, 0.9307], ["O", 0.2831, 0.5928, 0.6884], ["O", 0.9155, 0.431, 0.2366], ["O", 0.9606, 0.3241, 0.445], ["Ga", 0.1918, 0.3349, 0.6901], ["O", 0.219, 0.8739, 0.1003], ["O", 0.6554, 0.8441, 0.4816], ["Ti", 0.5055, 0.2248, 0.2734], ["O", 0.2499, 0.0282, 0.4566], ["O", 0.2243, 0.2533, 0.548], ["O", 0.7892, 0.9609, 0.247], ["Ti", 0.8588, 0.1822, 0.9899], ["O", 0.8327, 0.9088, 0.7479], ["O", 0.7261, 0.3006, 0.5501], ["Ti", 0.2643, 0.8643, 0.4195], ["O", 0.0015, 0.6661, 0.5862]]}, "structure_after_r2scan": {"lattice_angstrom": [[11.476, -0.054, 0.1], [-0.054, 11.222, 0.101], [0.1, 0.101, 11.228]], "sites_fractional": [["Ti", 0.6365, 0.0007, 0.4806], ["Ti", 0.7406, 0.461, 0.6089], ["Ga", 0.0611, 0.4139, 0.0007], ["O", 0.0986, 0.324, 0.1282], ["O", 0.024, 0.6007, 0.3665], ["Ti", 0.2613, 0.7148, 0.0559], ["O", 0.5714, 0.4273, 0.0146], ["Ti", 0.3752, 0.1195, 0.5544], ["O", 0.6124, 0.0921, 0.3396], ["O", 0.3988, 0.2942, 0.1507], ["O", 0.6069, 0.1848, 0.1413], ["O", 0.8946, 0.1908, 0.6853], ["O", 0.7632, 0.0626, 0.5519], ["Ti", 0.6842, 0.4165, 0.8989], ["O", 0.3392, 0.3783, 0.7656], ["O", 0.6154, 0.5257, 0.5305], ["O", 0.4845, 0.6963, 0.645], ["O", 0.8511, 0.7461, 0.3525], ["O", 0.4007, 0.4745, 0.4786], ["Ti", 0.5549, 0.5075, 0.3722], ["O", 0.6983, 0.5462, 0.3127], ["Ti", 0.4815, 0.3075, 0.7511], ["O", 0.9034, 0.0593, 0.8963], ["O", 0.26, 0.1033, 0.1807], ["O", 0.4712, 0.2403, 0.6103], ["Ti", 0.5775, 0.1054, 0.9818], ["Ti", 0.2745, 0.5466, 0.8413], ["Ti", 0.4431, 0.4509, 0.1025], ["O", 0.9248, 0.7057, 0.8353], ["Ga", 0.2316, 0.2631, 0.1974], ["Ti", 0.7735, 0.8056, 0.1988], ["O", 0.6393, 0.9951, 0.8748], ["O", 0.8479, 0.5128, 0.4874], ["O", 0.8321, 0.4242, 0.7463], ["O", 0.9868, 0.0901, 0.5107], ["O", 0.2676, 0.418, 0.2772], ["Ti", 0.4695, 0.7403, 0.252], ["O", 0.2404, 0.6918, 0.896], ["O", 0.3037, 0.079, 0.6973], ["Ti", 0.85, 0.2121, 0.5063], ["Ti", 0.1739, 0.0742, 0.7881], ["O", 0.5655, 0.3491, 0.3235], ["O", 0.1045, 0.8405, 0.3813], ["O", 0.2971, 0.8012, 0.5522], ["Ti", 0.3578, 0.6497, 0.5515], ["Ti", 0.8731, 0.6473, 0.9857], ["O", 0.4898, 0.0138, 0.5422], ["Ti", 0.9649, 0.2844, 0.2735], ["O", 0.0586, 0.9838, 0.7212], ["O", 0.7571, 0.5518, 0.941], ["Ti", 0.0108, 0.4936, 0.5177], ["O", 0.2194, 0.0567, 0.9383], ["O", 0.6206, 0.7874, 0.2168], ["O", 0.4104, 0.7338, 0.1032], ["O", 0.8892, 0.1942, 0.146], ["Ti", 0.7442, 0.1069, 0.2188], ["Ti", 0.6106, 0.6985, 0.5542], ["O", 0.8273, 0.1954, 0.3427], ["O", 0.3501, 0.5112, 0.9916], ["O", 0.6037, 0.4202, 0.7556], ["O", 0.151, 0.4514, 0.8666], ["O", 0.1164, 0.2254, 0.3243], ["O", 0.5069, 0.6746, 0.4171], ["Ti", 0.9514, 0.3173, 0.76], ["O", 0.1651, 0.4673, 0.4647], ["Ti", 0.8787, 0.7416, 0.6906], ["Ti", 0.7825, 0.9451, 0.9109], ["O", 0.4744, 0.5556, 0.2297], ["O", 0.1788, 0.6146, 0.1571], ["O", 0.4565, 0.0197, 0.0406], ["O", 0.8446, 0.655, 0.1597], ["O", 0.8033, 0.8224, 0.0255], ["Ti", 0.296, 0.0042, 0.068], ["O", 0.7456, 0.6611, 0.6532], ["Ti", 0.9217, 0.0072, 0.6514], ["Ga", 0.1301, 0.1423, 0.4647], ["O", 0.9552, 0.3087, 0.9268], ["Ti", 0.9822, 0.761, 0.4444], ["O", 0.3778, 0.2181, 0.3888], ["Ti", 0.183, 0.566, 0.311], ["O", 0.2803, 0.6669, 0.3778], ["O", 0.7423, 0.0581, 0.0489], ["O", 0.1138, 0.2233, 0.7762], ["Ti", 0.2989, 0.3663, 0.4332], ["O", 0.0533, 0.4132, 0.6597], ["O", 0.9889, 0.5536, 0.0148], ["Ti", 0.8522, 0.5694, 0.3044], ["O", 0.9252, 0.8616, 0.5635], ["O", 0.5048, 0.2081, 0.8755], ["O", 0.3858, 0.8679, 0.3073], ["O", 0.7299, 0.262, 0.929], ["O", 0.2778, 0.5803, 0.6738], ["O", 0.9142, 0.4299, 0.2434], ["O", 0.9635, 0.3262, 0.4549], ["Ga", 0.1978, 0.3431, 0.6992], ["O", 0.2163, 0.8623, 0.0913], ["O", 0.6576, 0.8437, 0.4898], ["Ti", 0.5043, 0.2184, 0.2704], ["O", 0.2467, 0.0296, 0.4644], ["O", 0.2264, 0.2567, 0.5543], ["O", 0.7964, 0.9597, 0.2508], ["Ti", 0.8559, 0.181, 0.9874], ["O", 0.824, 0.8981, 0.7516], ["O", 0.7348, 0.3134, 0.5536], ["Ti", 0.261, 0.8695, 0.414], ["O", 0.9924, 0.6541, 0.5853]]}, "run_times": ["r²SCAN and HSE06 on the channel's crystal in our DFT code (4 atoms): 11 s on 16 vCPUs (Intel Xeon).", "melt and quench of the insulator on the channel with PET-MAD, 10 runs (289 atoms): 696 to 1,691 s each on 16 vCPUs (AMD EPYC, Intel Xeon).", "r²SCAN relaxation of the stack in our DFT code, 10 runs (379 atoms): 372 to 1,015 s each on 16 vCPUs (AMD EPYC, Intel Xeon).", "melt, quench and vibrations of the glass with PET-MAD, on its energy's gradient, 6 runs (106 atoms): 3,658 to 5,012 s each on 4 vCPUs (AMD EPYC).", "r²SCAN relaxation of the glass in our DFT code, 6 runs (106 atoms): 174 to 737 s each on 16 vCPUs (AMD EPYC, Intel Xeon).", "levels of the glass in our DFT code, once with HSE06 and twice with dielectric-dependent PBE0, 6 runs (106 atoms): 296 to 1,195 s each on 16 vCPUs (AMD EPYC, Intel Xeon)."]}